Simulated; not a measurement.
{"formula": "TiRh3", "space_group": "Pm-3m", "property": "sound and Debye temperature", "units": {"Debye temperature": "K", "longitudinal speed of sound": "km/s", "transverse speed of sound": "km/s"}, "notes": ["The starting structure is a measured one from the Crystallography Open Database, with 4 atoms in the primitive cell.", "A method without structure_from relaxed the crystal itself. Its time sums all of its runs on this crystal, with any search of magnetic orders. A method with structure_from starts from that ground state, whose runs its time leaves out, and so does one with relaxed_again_from, which then relaxes the crystal by its own method. Runs on elements and free atoms, which many crystals share, are mostly left out too. Machines differ, so like runs' times can differ severalfold. K-points are counted before symmetry."], "notes_on_several_methods": [{"methods": ["B3LYP, from the polycrystal's moduli", "PBE0, from the polycrystal's moduli", "r²SCAN0, from the polycrystal's moduli", "r²SCANh, from the polycrystal's moduli"], "note": "With unscreened exchange a metal's shear constants may be further off."}, {"methods": ["B3LYP, from the polycrystal's moduli", "HSE06+D3, from the polycrystal's moduli", "HSE06, from the polycrystal's moduli", "HSEsol, from the polycrystal's moduli", "PBE0, from the polycrystal's moduli", "r²SCAN0, from the polycrystal's moduli", "r²SCANh, from the polycrystal's moduli"], "note": "Those differ slightly, which adds to the error of any difference between the runs, and can by itself fail a check."}], "caution": "Some of these results are doubtful; see the notes after them.", "calculated": {"the local density approximation": [{"method": "LDA, from the elastic constants", "program": "our DFT code", "structure_from": "LDA", "calculation": "Christoffel's equation for sound", "values": {"longitudinal speed of sound": 6.6, "transverse speed of sound": 3.7, "Debye temperature": 512}, "vCPU_hours": 0.058, "longest_run": "Our DFT code, LDA relaxation in a fixed cell for the elastic constants (4 atoms, 20×20×20 k-mesh, 1 step): 7 s on 16 vCPUs (AMD EPYC)"}], "GGAs": [{"method": "AM05, from the elastic constants", "program": "VASP 6.6.1", "structure_from": "AM05", "calculation": "Christoffel's equation for sound", "values": {"longitudinal speed of sound": 6.47, "transverse speed of sound": 3.66, "Debye temperature": 502}}, {"method": "BLYP, from the elastic constants", "program": "our DFT code", "structure_from": "BLYP", "calculation": "Christoffel's equation for sound", "values": {"longitudinal speed of sound": 5.92, "transverse speed of sound": 3.32, "Debye temperature": 444}, "vCPU_hours": 0.08, "longest_run": "Our DFT code, BLYP relaxation in a fixed cell for the elastic constants (4 atoms, 19×19×19 k-mesh, 1 step): 9 s on 16 vCPUs (AMD EPYC)"}, {"method": "PBE, from the elastic constants", "program": "our DFT code", "structure_from": "PBE", "calculation": "Christoffel's equation for sound", "values": {"longitudinal speed of sound": 6.23, "transverse speed of sound": 3.52, "Debye temperature": 477}, "vCPU_hours": 0.076, "longest_run": "Our DFT code, PBE relaxation in a fixed cell for the elastic constants (4 atoms, 19×19×19 k-mesh, 1 step): 10 s on 16 vCPUs (Intel Xeon)"}, {"method": "PBEsol, from the elastic constants", "program": "our DFT code", "structure_from": "PBEsol", "calculation": "Christoffel's equation for sound", "values": {"longitudinal speed of sound": 6.47, "transverse speed of sound": 3.65, "Debye temperature": 500}, "vCPU_hours": 0.071, "longest_run": "Our DFT code, PBEsol relaxation in a fixed cell for the elastic constants (4 atoms, 19×19×19 k-mesh, 1 step): 10 s on 16 vCPUs (Intel Xeon)"}, {"method": "revPBE, from the elastic constants", "program": "our DFT code", "structure_from": "revPBE", "calculation": "Christoffel's equation for sound", "values": {"longitudinal speed of sound": 6.13, "transverse speed of sound": 3.48, "Debye temperature": 469}, "vCPU_hours": 0.049, "longest_run": "Our DFT code, revPBE relaxation in a fixed cell for the elastic constants (4 atoms, 19×19×19 k-mesh, 1 step): 6 s on 16 vCPUs (AMD EPYC)"}, {"method": "RPBE, from the elastic constants", "program": "our DFT code", "structure_from": "RPBE", "calculation": "Christoffel's equation for sound", "values": {"longitudinal speed of sound": 6.09, "transverse speed of sound": 3.46, "Debye temperature": 466}, "vCPU_hours": 0.053, "longest_run": "Our DFT code, RPBE relaxation in a fixed cell for the elastic constants (4 atoms, 19×19×19 k-mesh, 1 step): 6 s on 16 vCPUs (AMD EPYC)"}], "GGAs with dispersion forces": [{"method": "BEEF-vdW, from the elastic constants", "program": "VASP 6.6.1", "structure_from": "BEEF-vdW", "calculation": "Christoffel's equation for sound", "values": {"longitudinal speed of sound": 6.11, "transverse speed of sound": 3.48, "Debye temperature": 469}}, {"method": "optB86b-vdW, from the elastic constants", "program": "VASP 6.6.1", "structure_from": "optB86b-vdW", "calculation": "Christoffel's equation for sound", "values": {"longitudinal speed of sound": 6.36, "transverse speed of sound": 3.59, "Debye temperature": 489}}, {"method": "optB88-vdW, from the elastic constants", "program": "VASP 6.6.1", "structure_from": "optB88-vdW", "calculation": "Christoffel's equation for sound", "values": {"longitudinal speed of sound": 6.24, "transverse speed of sound": 3.51, "Debye temperature": 476}}, {"method": "PBE+D3, from the elastic constants", "program": "our DFT code", "structure_from": "PBE+D3", "calculation": "Christoffel's equation for sound", "values": {"longitudinal speed of sound": 6.44, "transverse speed of sound": 3.66, "Debye temperature": 500}, "vCPU_hours": 0.062, "longest_run": "Our DFT code, PBE+D3 relaxation in a fixed cell for the elastic constants (4 atoms, 19×19×19 k-mesh, 1 step): 8 s on 16 vCPUs (AMD EPYC)"}, {"method": "rev-vdW-DF2, from the elastic constants", "program": "VASP 6.6.1", "structure_from": "rev-vdW-DF2", "calculation": "Christoffel's equation for sound", "values": {"longitudinal speed of sound": 6.34, "transverse speed of sound": 3.58, "Debye temperature": 487}}, {"method": "revPBE+D3, from the elastic constants", "program": "our DFT code", "structure_from": "revPBE+D3", "calculation": "Christoffel's equation for sound", "values": {"longitudinal speed of sound": 6.52, "transverse speed of sound": 3.73, "Debye temperature": 512}, "vCPU_hours": 0.08, "longest_run": "Our DFT code, revPBE+D3 relaxation in a fixed cell for the elastic constants (4 atoms, 20×20×20 k-mesh, 1 step): 11 s on 16 vCPUs (Intel Xeon)"}, {"method": "rVV10, from the elastic constants", "program": "VASP 6.6.1", "structure_from": "rVV10", "calculation": "Christoffel's equation for sound", "values": {"longitudinal speed of sound": 6.17, "transverse speed of sound": 3.49, "Debye temperature": 469}}, {"method": "vdW-DF-cx, from the elastic constants", "program": "VASP 6.6.1", "structure_from": "vdW-DF-cx", "calculation": "Christoffel's equation for sound", "values": {"longitudinal speed of sound": 6.44, "transverse speed of sound": 3.63, "Debye temperature": 497}}, {"method": "vdW-DF2, from the elastic constants", "program": "VASP 6.6.1", "structure_from": "vdW-DF2", "calculation": "Christoffel's equation for sound", "values": {"longitudinal speed of sound": 5.79, "transverse speed of sound": 3.27, "Debye temperature": 433}}, {"method": "vdW-DF3-opt2, from the elastic constants", "program": "VASP 6.6.1", "structure_from": "vdW-DF3-opt2", "calculation": "Christoffel's equation for sound", "values": {"longitudinal speed of sound": 6.36, "transverse speed of sound": 3.59, "Debye temperature": 489}}], "meta-GGAs": [{"method": "LAK, from the elastic constants", "program": "VASP 6.6.1", "structure_from": "LAK", "calculation": "Christoffel's equation for sound", "values": {"longitudinal speed of sound": 6.12, "transverse speed of sound": 3.48, "Debye temperature": 468}}, {"method": "MS2, from the elastic constants", "program": "VASP 6.6.1", "structure_from": "MS2", "calculation": "Christoffel's equation for sound", "values": {"longitudinal speed of sound": 6.56, "transverse speed of sound": 3.75, "Debye temperature": 513}}, {"method": "OFR2, from the elastic constants", "program": "VASP 6.6.1", "structure_from": "OFR2", "calculation": "Christoffel's equation for sound", "values": {"longitudinal speed of sound": 6.44, "transverse speed of sound": 3.62, "Debye temperature": 495}}, {"method": "revTPSS, from the elastic constants", "program": "VASP 6.6.1", "structure_from": "revTPSS", "calculation": "Christoffel's equation for sound", "values": {"longitudinal speed of sound": 6.53, "transverse speed of sound": 3.7, "Debye temperature": 507}}, {"method": "r²SCAN+D3, from the elastic constants", "program": "our DFT code", "structure_from": "r²SCAN+D3", "calculation": "Christoffel's equation for sound", "values": {"longitudinal speed of sound": 6.52, "transverse speed of sound": 3.68, "Debye temperature": 505}, "vCPU_hours": 0.14, "longest_run": "Our DFT code, r²SCAN+D3 relaxation in a fixed cell for the elastic constants (4 atoms, 19×19×19 k-mesh, 1 step): 19 s on 16 vCPUs (AMD EPYC)"}, {"method": "r²SCAN+D4, from the elastic constants", "program": "our DFT code", "structure_from": "r²SCAN+D4", "calculation": "Christoffel's equation for sound", "values": {"longitudinal speed of sound": 6.49, "transverse speed of sound": 3.66, "Debye temperature": 501}, "vCPU_hours": 0.14, "longest_run": "Our DFT code, r²SCAN+D4 relaxation in a fixed cell for the elastic constants (4 atoms, 19×19×19 k-mesh, 1 step): 16 s on 16 vCPUs (Intel Xeon)"}, {"method": "r²SCAN+rVV10, from the elastic constants", "program": "our DFT code", "structure_from": "r²SCAN+rVV10", "calculation": "Christoffel's equation for sound", "values": {"longitudinal speed of sound": 6.51, "transverse speed of sound": 3.67, "Debye temperature": 502}, "vCPU_hours": 0.29, "longest_run": "Our DFT code, r²SCAN+rVV10 relaxation in a fixed cell for the elastic constants (4 atoms, 19×19×19 k-mesh, 1 step): 33 s on 16 vCPUs (Intel Xeon)"}, {"method": "r²SCAN, from the elastic constants", "program": "our DFT code", "structure_from": "r²SCAN", "calculation": "Christoffel's equation for sound", "values": {"longitudinal speed of sound": 6.43, "transverse speed of sound": 3.63, "Debye temperature": 495}, "vCPU_hours": 0.11, "longest_run": "Our DFT code, r²SCAN relaxation in a fixed cell for the elastic constants (4 atoms, 19×19×19 k-mesh, 1 step): 13 s on 16 vCPUs (AMD EPYC)"}, {"method": "r²SCAN, from the elastic constants", "program": "VASP 6.6.1", "structure_from": "r²SCAN", "calculation": "Christoffel's equation for sound", "values": {"longitudinal speed of sound": 6.41, "transverse speed of sound": 3.61, "Debye temperature": 493}}, {"method": "SCAN, from the elastic constants", "program": "VASP 6.6.1", "structure_from": "SCAN", "calculation": "Christoffel's equation for sound", "values": {"longitudinal speed of sound": 6.53, "transverse speed of sound": 3.69, "Debye temperature": 506}}], "hybrid functionals": [{"method": "B3LYP, from the polycrystal's moduli", "program": "our DFT code", "structure_from": "B3LYP", "calculation": "small strains in a hybrid", "notes": ["Our DFT code strained the relaxed crystal in B3LYP. Its stresses are corrected for a coarse k-mesh by runs of r²SCAN."], "caution": "Some of these results are doubtful; see the notes after them.", "values": {"Debye temperature": 492}, "vCPU_hours": 1.4, "longest_run": "Our DFT code, B3LYP single point for the elastic constants (4 atoms, 686 k-points): 77 s on 16 vCPUs (Intel Xeon)", "notes_on_the_results": {"notes": ["With 686 k-points on the coarse mesh in place of 500, the bulk and shear moduli are 234 and 133 GPa, and single strains' stiffnesses move by up to 2%."]}}, {"method": "HSE06+D3, from the polycrystal's moduli", "program": "our DFT code", "structure_from": "HSE06+D3", "calculation": "small strains in HSE06", "notes": ["Our DFT code strained the relaxed crystal in HSE06+D3. Its stresses are corrected for a coarse k-mesh by runs of r²SCAN+rVV10."], "caution": "Some of these results are doubtful; see the notes after them.", "values": {"Debye temperature": 553}, "vCPU_hours": 1.1, "longest_run": "Our DFT code, HSE06+D3 relaxation in a fixed cell for the elastic constants (4 atoms, 500 k-points, 1 step): 56 s on 16 vCPUs (Intel Xeon)", "notes_on_the_results": {"notes": ["With 686 k-points on the coarse mesh in place of 500, the bulk and shear moduli are 295 and 174 GPa, and single strains' stiffnesses move by up to 1%."]}}, {"method": "HSE06, from the polycrystal's moduli", "program": "our DFT code", "structure_from": "HSE06", "calculation": "small strains in HSE06", "notes": ["Our DFT code strained the relaxed crystal in HSE06. Its stresses are corrected for a coarse k-mesh by runs of r²SCAN."], "caution": "Some of these results are doubtful; see the notes after them.", "values": {"Debye temperature": 524}, "vCPU_hours": 1.4, "longest_run": "Our DFT code, HSE06 single point for the elastic constants (4 atoms, 686 k-points): 2.3 min on 16 vCPUs (Intel Xeon)", "notes_on_the_results": {"notes": ["With 686 k-points on the coarse mesh in place of 500, the bulk and shear moduli are 264 and 154 GPa, and single strains' stiffnesses move by up to 1%."]}}, {"method": "HSEsol, from the polycrystal's moduli", "program": "our DFT code", "structure_from": "HSEsol", "calculation": "small strains in a hybrid", "notes": ["Our DFT code strained the relaxed crystal in HSEsol. Its stresses are corrected for a coarse k-mesh by runs of r²SCAN."], "caution": "Some of these results are doubtful; see the notes after them.", "values": {"Debye temperature": 539}, "vCPU_hours": 1.7, "longest_run": "Our DFT code, HSEsol single point for the elastic constants (4 atoms, 686 k-points): 94 s on 16 vCPUs (AMD EPYC)", "notes_on_the_results": {"notes": ["With 686 k-points on the coarse mesh in place of 500, the bulk and shear moduli are 284 and 164 GPa, and single strains' stiffnesses move by up to 2%."]}}, {"method": "PBE0, from the polycrystal's moduli", "program": "our DFT code", "structure_from": "PBE0", "calculation": "small strains in a hybrid", "notes": ["Our DFT code strained the relaxed crystal in PBE0. Its stresses are corrected for a coarse k-mesh by runs of r²SCAN."], "caution": "Some of these results are doubtful; see the notes after them.", "values": {"Debye temperature": 536}, "vCPU_hours": 1.2, "longest_run": "Our DFT code, PBE0 relaxation in a fixed cell for the elastic constants (4 atoms, 500 k-points, 1 step): 53 s on 16 vCPUs (AMD EPYC)", "notes_on_the_results": {"notes": ["With 686 k-points on the coarse mesh in place of 500, the bulk and shear moduli are 266 and 159 GPa, and single strains' stiffnesses move by up to 4%."]}}, {"method": "r²SCAN0, from the polycrystal's moduli", "program": "our DFT code", "structure_from": "r²SCAN0", "calculation": "small strains in a hybrid", "notes": ["Our DFT code strained the relaxed crystal in r²SCAN0. Its stresses are corrected for a coarse k-mesh by runs of r²SCAN."], "caution": "Some of these results are doubtful; see the notes after them.", "values": {"Debye temperature": 543}, "vCPU_hours": 1.8, "longest_run": "Our DFT code, r²SCAN0 single point for the elastic constants (4 atoms, 686 k-points): 2.2 min on 16 vCPUs (AMD EPYC)", "notes_on_the_results": {"notes": ["With 686 k-points on the coarse mesh in place of 500, the bulk and shear moduli are 280 and 164 GPa, and single strains' stiffnesses move by up to 3%."]}}, {"method": "r²SCANh, from the polycrystal's moduli", "program": "our DFT code", "structure_from": "r²SCANh", "calculation": "small strains in a hybrid", "notes": ["Our DFT code strained the relaxed crystal in r²SCANh. Its stresses are corrected for a coarse k-mesh by runs of r²SCAN."], "caution": "Some of these results are doubtful; see the notes after them.", "values": {"Debye temperature": 522}, "vCPU_hours": 1.8, "longest_run": "Our DFT code, r²SCANh single point for the elastic constants (4 atoms, 686 k-points): 1.8 min on 16 vCPUs (Intel Xeon)", "notes_on_the_results": {"notes": ["With 686 k-points on the coarse mesh in place of 500, the bulk and shear moduli are 264 and 152 GPa, and single strains' stiffnesses move by up to 2%."]}}]}, "notes_on_the_results": {"notes_on_several_methods": [{"methods": ["B3LYP, from the polycrystal's moduli", "HSE06+D3, from the polycrystal's moduli", "HSE06, from the polycrystal's moduli", "HSEsol, from the polycrystal's moduli", "PBE0, from the polycrystal's moduli", "r²SCAN0, from the polycrystal's moduli", "r²SCANh, from the polycrystal's moduli"], "note": "r²SCAN has next to no gap there, so that correction is rough."}]}}